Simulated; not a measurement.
{"fragment": "SiH", "formula": "SiH", "face": "CoSi₂(110)", "about": "Part of a network of reactions for the thermal atomic layer deposition of CoSi2 on itself. The slab was cut from the crystal at rev-vdW-DF2's lattice (a = 5.349 Å), and is 7.6 Å thick, with its lowest 60% of atoms held and Co and Si outermost. In rev-vdW-DF2 its surface energy is 16% above that of the lowest face that was tried, (111), at chemical potentials midway between those of the film's equilibria with its two neighbouring solids. In rev-vdW-DF2's tests of this slab with Cl, CO and an adatom, a finer k-mesh than the energies' moved an energy of adsorption by up to 0.03 eV (1.8%), a wider cell (where the site was the same) by 0.02 eV (1.3%), and more held layers by 0.03 eV (1.8%), where the percentages are of those energies' mean size.", "method": "Plane-wave PAW DFT. rev-vdW-DF2 made the structures and vibrations, from starts that learned potentials proposed, and r²SCAN+rVV10, optB88-vdW and RPBE are single points on those structures. optB88-vdW is close kin to rev-vdW-DF2, so their agreement shows little, and RPBE has no dispersion, so it binds large fragments too weakly. A star marks what is adsorbed. Each fragment is alone in its cell on a clean face, where a film that grows is crowded and rough. Energies are electronic, with no zero-point energy unless they say so. The slab is Co30Si60, with its lowest 54 atoms held, in a cell of 1.21 nm² by 25 Å, with a dipole correction. Its k-mesh is 2×2 shifted for structures and 3×3 shifted for energies, which are extrapolated from a Gaussian smearing of 0.2 eV. Each energy had a search for lower electronic states. rev-vdW-DF2's also tested for a magnet, and the other methods have spin only where it found one. Free molecules and solids were relaxed in rev-vdW-DF2 too, in cells and meshes of their own, and each method has one cutoff for them and the slab. Atoms count as bonded within 1.22 times the sum of their covalent radii plus 0.1 Å, and hollows of different stacking aren't told apart. Wavenumbers are with the slab held still, so by the reduced mass the stretch of a bond to one of its atoms is too low, by up to about half where that atom is much the lighter.", "search": "The learned potential PET-MAD relaxed 32 starts, which were made by docking it at random sites. It then tried 16 changes to the lowest. Another learned potential relaxed 48 more starts. DFT relaxed 2 of the proposed structures.", "known_errors": ["Against 9 binding energies of H, O and small molecules on Ru, Rh and Ir, derived from measurements, the mean absolute error was 0.33 eV (29% of the mean size) in rev-vdW-DF2, 0.49 (43%) in r²SCAN+rVV10, 0.33 (29%) in optB88-vdW and 0.29 (25%) in RPBE. In rev-vdW-DF2, all of them were too strong. RPBE's error is mostly that of NH₃ and two alkanes, which it binds too weakly or not at all. In rev-vdW-DF2, 7 differences between them of over 0.2 eV (0.61 on average) were 25% off, and 100% had the right sign. So rev-vdW-DF2 missed our pass mark (0.2 eV and 25%, with differences under 50% off and 85% right in sign). Trends between faces are barely tested. No measured case had a halogen, a precursor or a large ligand, or was on Mo or a compound.", "A random 75 early fragments were searched again, about three times as hard and from another seed. In rev-vdW-DF2 that found a state over 0.1 eV lower (3% of a mean formation energy) in 6 of them, by at most 0.8 eV. The larger ones among them had had about 50 to 65 starts on PET-MAD, where later ones have 112."], "first_starts_that_became_something_else_on_PET-MAD": {"H* + Si*": 1}, "formation_energy_eV": {"reaction": "SiH4(g) → SiH* + 1.5 H2(g)", "rev-vdW-DF2": -0.84, "r²SCAN+rVV10": -1.08, "optB88-vdW": -0.62, "RPBE": -0.63, "range": "0.46 eV, 58% of their mean size (0.46 eV without RPBE)", "signs": "agree"}, "in_rev-vdW-DF2": {"bonded": "Si to 2 Co and 4 Si", "bonds_to_the_slab_Å": {"Si1–Co(s)": [2.57, 2.57], "Si1–Si(s)": [2.6, 2.6, 2.6, 2.6]}, "own_bonds_Å": {"Si1–H2": 1.5}, "bader_charge_e": 0.11, "bader_charges_e": {"Si1": 0.74, "H2": -0.62}, "work_function_eV": {"clean": 5.09, "with_it": 4.95}, "d_band_centre_of_the_bonded_atoms_when_clean_eV": -1.17, "largest_move_of_a_slab_atom_Å": 0.35, "wavenumbers_cm-1": "179 191 253 537 581 2097", "poses_and_their_eV_above_it_on_the_structures_mesh": [["Si to 2 Co and 4 Si", 0.0], ["Si to 2 Co and 2 Si", 0.4]], "structure_Å": "Si1 0.00 0.00 1.13; H2 0.00 0.00 2.63; Co(s) 2.20 0.77 0.05; Co(s) -2.20 -0.77 0.05; Si(s) -1.81 1.50 0.03; Si(s) -0.49 -2.31 0.02; Si(s) 0.49 2.31 0.02; Si(s) 1.81 -1.50 0.03"}, "run_times": ["a search for a fragment's poses with the learned potential PET-MAD (92 atoms): 148 s on 16 vCPUs (AMD EPYC).", "relaxations with a learned potential, and not DFT (92 atoms): 6 s on one shared H100.", "rev-vdW-DF2 relaxation of a slab, 3 runs (90 to 92 atoms): 25 to 122 s each on 16 vCPUs (AMD EPYC, Intel Xeon).", "rev-vdW-DF2 single point on a slab, with a search for lower electronic states, 3 runs (90 to 92 atoms): 59 to 470 s each on 16 vCPUs (AMD EPYC, Intel Xeon).", "r²SCAN+rVV10 single point on a slab, with a search for lower electronic states, 2 runs (90 to 92 atoms): 132 to 206 s each on 16 vCPUs (AMD EPYC).", "optB88-vdW single point on a slab, with a search for lower electronic states, 2 runs (90 to 92 atoms): 42 to 154 s each on 16 vCPUs (AMD EPYC, Intel Xeon).", "RPBE single point on a slab, with a search for lower electronic states, 2 runs (90 to 92 atoms): 32 to 38 s each on 16 vCPUs (AMD EPYC).", "rev-vdW-DF2 force constants of an adsorbate by finite differences in the DFT code (92 atoms): 208 s on 16 vCPUs (AMD EPYC)."]}